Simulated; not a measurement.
{"formula": "Li2SiO3", "space_group": "Cmc2_1", "property": "piezoelectric response", "method": {"name": "r²SCAN, from the Berry phases and stresses of strained cells, the Born charges and the vibrations at Γ, at 0 K", "program": "dft", "known_error": "In our tests of r²SCAN on three crystals like wurtzite, d₃₃ was 2 to 20% from the measured one, and a soft crystal's coefficients, or those whose electrons' and atoms' parts largely cancel, can be much further off."}, "notes": ["The coefficients are the independent ones of one domain, in Voigt's notation, with x along a and y in the plane of a and b. e is for a held strain, and d for a free crystal. Both change sign in the inverted crystal.", "The remaining notes are on the crystal's structure and ground state.", "The gap in r²SCAN is typically 20 to 30% too narrow, by our tests."], "values": {"largest_longitudinal_e_C_per_m2": 1.23, "largest_longitudinal_d_pC_per_N": 10.1, "largest_shear_d_pC_per_N": 11.6, "size_of_hydrostatic_d_pC_per_N": 2.4, "largest_longitudinal_g_mV_m_per_N": 128, "largest_thickness_coupling_k2_percent": 13.0, "largest_shear_thickness_coupling_k2_percent": 10.5, "largest_clamped_film_e31f_C_per_m2": 0.66, "largest_harvesting_figure_GPa": 6.8, "e_C_per_m2": {"e15": -0.1, "e24": -0.16, "e31": -0.26, "e32": -0.3, "e33": 1.23}, "d_pC_per_N": {"d15": -1.8, "d24": -2.1, "d31": -3.4, "d32": -4.3, "d33": 10.1}, "elastic_constants_GPa": {"C11": 159, "C12": 47.2, "C13": 48.0, "C22": 141, "C23": 47.0, "C33": 157, "C44": 76.1, "C55": 57.5, "C66": 42.0}}, "structure": {"cell": {"a": 9.353, "b": 5.364, "c": 4.665}, "sites": [["Li", "8b", 0.1741, 0.1562, 0], ["Si", "4a", 0, 0.3281, 0.4959], ["O", "4a", 0, 0.3845, 0.8503], ["O", "8b", 0.1452, 0.1901, 0.4128]], "relaxed_in": "r²SCAN", "starting_structure": "a measured one from the Crystallography Open Database"}, "ground_state": {"method": "r²SCAN", "program": "dft", "energy_above_hull_meV_per_atom": 0, "magnetic_order": "none"}, "notes_on_the_results": {"notes": ["The longitudinal e is largest in size along c, at +1.23 C/m². Of that, −0.29 comes from the electrons with the atoms held, and +1.52 from the atoms' shifts.", "A plate's most nearly longitudinal thickness vibration has a coupling k² of up to 13.0%, with the plate's normal along c. Along it, the static permittivity with the cell held is 7.3, and the stiffness against stretching is 157 GPa. A shear thickness vibration's k² is up to 10.5%, with the normal along (x, y, z) = (0.00, 0.58, 0.81). Its motion is along (x, y, z) = (0.00, 0.82, −0.57), with an e of 0.61 C/m² in size and a stiffness at zero field of 53.8 GPa. The static permittivity along that normal is 6.7.", "In a film that its substrate holds in the plane, the transverse coefficient e₃₁,f, which is the charge on its faces for a stretch in the plane, is up to 0.66 C/m² in size, with the film's normal along c. With that normal, e₃₁,f is −0.66 C/m² for a stretch along (x, y, z) = (0.00, 1.00, 0.00), against −0.63 for one across that. Of the −0.66, +0.26 comes from the electrons with the atoms held, and −0.92 from the atoms' shifts, to which the vibration at 845 cm⁻¹ (81% O and 19% Si, by kinetic energy) gives −0.56. The harvesting figure e₃₁,f²/ε is up to 6.8 GPa, with the normal along (x, y, z) = (0.00, 0.87, 0.49), where e₃₁,f is 0.60 C/m² in size and the film's relative permittivity is 6.1.", "In size, the largest longitudinal d is 10.1 pC/N, along c. The largest voltage coefficient g of a plate with electrodes on its faces, which is d over the free crystal's permittivity, both along its normal, is 128 mV m/N, along c. The largest shear coefficient of any cut is 11.6 pC/N in size, with the field along (x, y, z) = (0.00, 0.56, 0.83), and the shear in a plane that contains the field. The hydrostatic coefficient, which is the polarisation that an equal pressure on all sides gives, is 2.4 pC/N in size. For a field along the polar axis, in whichever sense gives the larger result, the least of the three principal strain coefficients is −4.3 pC/N."]}, "run_times": {"this_property": ["r²SCAN DFPT Γ-point phonons, permittivity and Born charges with their ground state (12 atoms, 96 k-points, further k-points of its own for the field's response): 29 s on 4 vCPUs (AMD EPYC 9R45).", "r²SCAN single point with Berry-phase polarisation, 7 runs (12 atoms, 150 k-points): 10 to 20 s each on 4 vCPUs, summing to 1.7 min.", "Together these used 8.6 vCPU-minutes."]}}